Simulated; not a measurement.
{"material": "amorphous SiO₂/largely crystalline HfO₂ with an oxide layer of U, at 10.9×10¹⁴ cations/cm²", "family": "thinner and thicker dipole layers between amorphous silica and largely crystalline hafnia", "design": {"dopant": "U", "codopant": null, "share": 50, "cations": 12}, "added_cations_1e14_per_cm2": {"U": 10.88}, "method": "Learned potentials made this structure. NEP89 quenched the two films, and PET-MAD relaxed them, and then, with every mass set to 25 u, melted the middle of the stack at 5000 K, held it at 3200 K for 4.5 ps, cooled it to 1400 K in 9 ps and then to 100 K, and relaxed it. r²SCAN at 500 eV (PAW, Γ point, dipole correction) then relaxed it for up to 12 steps, towards 0.12 eV/Å. Atoms tagged 0 stayed where the potentials put them, and those tagged 2 moved as one body. The undoped stacks' and crystalline oxides' values were calculated beforehand in the DFT code, with the same PAW files. A threshold shift is the vacuum step of a blank, which is the same stack with a layer of HfO₂, less this stack's. The blank's layer has as many cations as this one. What HSE06 adds to the blank is taken from a blank with eight. No cell was tested for whether bonds still join the silica to the hafnia.", "check_against_measurements": "At this dose the method failed its check. With La, Al and Y, mean shifts from the blank were 0.37 V off, where predicting no shift gives 0.29, though the three came out in the measured order. From the stack with no layer, which wasn't the check's zero, they were 0.20 V off. The measured values were interpolated or scaled from other doses, and the other elements and quantities are unchecked at this one. No measured shift was compared for U.", "limits": "There is no silicon channel, gate metal or fixed charge, and the layer was put at the interface by hand. The potentials have no explicit long-range electrostatics. PET-MAD's energies favour large dipoles more than r²SCAN's do, so it probably exaggerates differences between layers. The slab's free faces can set its gap. The melt's height is fixed by an assumed volume for each oxide, which the added thickness mostly repeats.", "note": "This is one small glass. Its step scatters from glass to glass by 0.6 to 1.2 V, depending on the layer, so only the mean of many is a prediction. A state's shares are as the DFT code divides it among the atoms, and another division would give other shares.", "zero_of_the_shifts": "The blank only adds HfO₂ to HfO₂, which should shift nothing, yet its vacuum step lies 0.41 ± 0.05 V from that of the stack with no layer, for an unknown cause. So the zero of these shifts is unsure by about that much, and those from the blank were mostly more negative than the measured ones. This layer's mean shift is negative from the blank and positive from the stack with no layer, so the calculation doesn't show which way it moves a threshold.", "threshold_shift_of_all_cells_V": {"mean": -0.301, "standard_error": 0.068, "cells": 117, "mean_from_the_stack_with_no_layer": 0.096}, "r2SCAN": {"vacuum_step_hafnia_less_silica_eV": -1.53, "slab_gap_eV": 1.98, "highest_filled_state_shares": {"O": 0.82, "Si": 0.0, "Hf": 0.01, "U": 0.16}, "lowest_empty_state_shares": {"O": 0.1, "Si": 0.0, "Hf": 0.0, "U": 0.9}, "threshold_shift_V": -1.017, "largest_force_left_eV_per_angstrom": 0.132, "dopants": {"U": {"effective_coordination_number": 3.98, "oxygen_bond_angstrom": 1.976, "share_of_its_oxygens_on_Si": 0.21, "share_of_its_oxygens_on_Hf": 0.32}}, "Si_O_Si_bridges": 42, "oxygens_on_one_Si": 11, "O_O_bonds": 0}, "structure_from_the_learned_potentials": {"cell_angstrom": [10.5, 10.5, 33.0], "elements": "O O Si O O O O Si Si O O Si O O O Si O O Si Si Si O O Si O O O Si O O Si Si O O O O O Si Si O O O Si Si O O Si O O Si O O O O O O O O O Si O Si Si O O O O Si Si O O Si Hf O O O Hf Hf O O O Hf O Hf O Hf Hf O O Hf Hf O O O O Hf O O O O Hf Hf O Hf Hf O O O O O O O O O Hf Hf Hf Hf O O O O O Hf O O Hf O O O O Hf O O O Hf Hf O O O Hf O O O O O U O O O O O U U O O O O O O O O O O U O O U U U O U O O O O U U O O O O O O O U U O O O O O", "tags": "100010111010110001101101111100110011101101010001000101011110010100001000112212121111212222222122211212122112112211121222122111111112122211221221111111111111111111111111111111111111111111111111", "positions_angstrom": [[9.822, 3.188, 10.0], [0.514, 7.755, 8.23], [7.578, 5.099, 6.268], [5.448, 2.96, 7.623], [0.902, 3.028, 13.544], [6.96, 9.418, 6.051], [0.729, 7.072, 12.136], [9.227, 4.571, 10.652], [2.61, 0.566, 9.676], [1.35, 4.02, 5.684], [3.984, 9.845, 13.465], [0.034, 3.964, 6.668], [1.289, 1.498, 9.694], [2.94, 0.175, 11.202], [3.249, 5.728, 5.914], [6.077, 6.374, 8.522], [7.47, 6.648, 5.695], [9.751, 5.897, 9.85], [10.236, 1.638, 10.068], [3.808, 7.034, 6.678], [6.002, 4.568, 10.636], [7.627, 4.367, 10.713], [5.039, 7.69, 5.85], [8.646, 0.024, 12.088], [3.716, 10.122, 16.181], [8.652, 6.938, 15.004], [6.528, 2.121, 10.513], [4.13, 5.024, 13.082], [6.71, 7.757, 7.955], [0.316, 5.029, 7.86], [6.968, 0.804, 9.891], [2.831, 9.523, 12.365], [4.504, 6.445, 8.052], [2.979, 3.756, 7.755], [4.434, 7.787, 17.867], [1.429, 9.388, 13.174], [6.413, 3.305, 13.756], [4.164, 3.02, 8.58], [4.024, 0.359, 14.757], [9.875, 0.883, 11.436], [4.05, 3.232, 5.432], [1.865, 6.275, 9.854], [5.555, 2.891, 6.016], [2.294, 2.92, 14.417], [9.461, 0.794, 8.862], [3.743, 1.508, 8.988], [9.966, 0.881, 7.333], [7.643, 10.176, 10.807], [0.534, 10.145, 7.02], [2.902, 4.169, 6.164], [2.411, 9.718, 8.76], [6.032, 6.123, 10.076], [6.595, 4.036, 5.504], [2.96, 5.652, 12.177], [0.008, 2.388, 7.056], [5.495, 1.03, 14.894], [8.884, 3.806, 14.372], [10.49, 0.794, 21.265], [3.041, 8.144, 11.503], [0.559, 6.25, 8.871], [9.084, 4.483, 6.103], [10.287, 4.212, 13.64], [1.488, 8.949, 7.674], [4.728, 3.907, 9.825], [8.576, 0.774, 6.523], [6.12, 1.372, 5.841], [6.996, 5.216, 7.804], [7.029, 0.372, 6.777], [2.147, 6.79, 11.391], [2.605, 8.134, 6.788], [6.599, 0.377, 8.402], [6.583, 7.89, 6.331], [1.475, 2.149, 22.146], [3.144, 9.039, 23.853], [6.425, 5.51, 27.56], [1.506, 0.262, 25.754], [4.255, 3.782, 23.332], [2.617, 9.009, 26.036], [0.899, 5.877, 20.244], [9.282, 3.76, 25.556], [3.757, 5.358, 20.126], [1.481, 5.573, 22.202], [6.788, 4.981, 15.713], [9.349, 3.752, 23.411], [3.982, 2.012, 27.525], [1.616, 8.973, 22.006], [0.03, 0.259, 27.142], [4.036, 0.263, 25.56], [9.231, 2.012, 27.516], [2.62, 2.012, 26.045], [7.867, 5.509, 26.032], [9.23, 5.515, 27.512], [6.426, 9.005, 27.561], [2.795, 2.066, 23.852], [1.174, 2.01, 27.568], [5.281, 0.256, 27.145], [4.033, 3.759, 25.561], [1.574, 2.429, 20.024], [8.879, 5.33, 19.988], [6.752, 3.757, 25.754], [4.196, 7.133, 23.436], [5.28, 7.257, 27.139], [6.7, 2.725, 17.193], [5.28, 3.758, 27.146], [7.868, 2.009, 26.038], [8.117, 5.482, 23.904], [5.338, 5.478, 22.954], [1.503, 3.76, 25.755], [4.464, 4.776, 17.422], [7.88, 3.608, 21.908], [9.28, 7.259, 25.549], [6.753, 0.258, 25.751], [0.12, 5.408, 23.683], [4.139, 2.027, 18.807], [6.647, 1.805, 22.148], [0.028, 3.76, 27.144], [9.81, 7.233, 20.105], [2.617, 5.512, 26.039], [1.172, 5.512, 27.562], [9.284, 0.264, 25.554], [5.999, 6.863, 20.543], [4.031, 7.257, 25.555], [6.425, 2.006, 27.565], [4.014, 0.413, 23.436], [8.035, 1.971, 23.854], [7.987, 0.106, 21.903], [9.335, 0.246, 23.418], [0.135, 3.82, 21.699], [3.522, 3.664, 13.664], [6.13, 7.682, 15.793], [2.55, 0.341, 21.938], [0.028, 7.259, 27.136], [8.288, 8.951, 23.942], [1.499, 7.26, 25.744], [3.983, 9.008, 27.511], [7.867, 9.008, 26.031], [0.166, 4.072, 19.527], [6.189, 4.364, 19.489], [6.751, 7.259, 25.743], [1.174, 9.006, 27.561], [9.274, 7.139, 23.514], [9.232, 9.01, 27.506], [3.981, 5.512, 27.516], [5.336, 2.087, 23.75], [0.403, 5.494, 14.438], [2.674, 6.33, 16.201], [3.887, 3.704, 19.519], [5.444, 0.172, 22.124], [1.966, 3.635, 15.814], [8.2, 7.148, 21.781], [8.799, 0.059, 18.745], [5.174, 3.226, 21.52], [7.317, 2.16, 14.834], [7.684, 1.521, 18.236], [0.045, 2.025, 23.569], [6.175, 10.286, 17.571], [5.446, 4.764, 12.145], [7.979, 0.896, 13.234], [2.741, 9.998, 19.003], [4.818, 5.921, 14.248], [2.691, 3.83, 21.969], [0.58, 8.974, 20.232], [5.359, 9.391, 19.956], [8.94, 9.282, 16.212], [4.38, 10.015, 18.168], [9.991, 7.26, 18.068], [7.242, 6.552, 17.828], [7.192, 5.665, 14.054], [6.914, 5.239, 21.049], [5.054, 6.363, 16.659], [0.363, 9.478, 23.412], [10.448, 7.985, 13.855], [8.068, 8.437, 19.646], [9.551, 2.441, 19.059], [9.829, 4.653, 12.149], [2.785, 1.397, 14.544], [6.79, 8.846, 21.224], [8.218, 7.913, 17.091], [2.901, 5.493, 23.918], [2.788, 7.269, 21.995], [9.168, 9.095, 12.682], [6.819, 1.607, 20.019], [0.76, 0.62, 17.626], [8.434, 1.269, 16.049], [0.221, 7.322, 22.111], [0.418, 0.603, 19.367], [1.134, 5.41, 16.645], [7.589, 6.547, 12.568], [5.75, 8.247, 22.846], [10.114, 4.603, 17.374], [0.721, 7.888, 15.498], [1.9, 4.396, 18.416]]}, "structure_after_r2SCAN": {"cell_angstrom": [10.5, 10.5, 33.0], "elements": "O O Si O O O O Si Si O O Si O O O Si O O Si Si Si O O Si O O O Si O O Si Si O O O O O Si Si O O O Si Si O O Si O O Si O O O O O O O O O Si O Si Si O O O O Si Si O O Si Hf O O O Hf Hf O O O Hf O Hf O Hf Hf O O Hf Hf O O O O Hf O O O O Hf Hf O Hf Hf O O O O O O O O O Hf Hf Hf Hf O O O O O Hf O O Hf O O O O Hf O O O Hf Hf O O O Hf O O O O O U O O O O O U U O O O O O O O O O O U O O U U U O U O O O O U U O O O O O O O U U O O O O O", "tags": "100010111010110001101101111100110011101101010001000101011110010100001000112212121111212222222122211212122112112211121222122111111112122211221221111111111111111111111111111111111111111111111111", "positions_angstrom": [[9.865, 3.173, 9.932], [0.514, 7.755, 8.23], [7.578, 5.099, 6.268], [5.448, 2.96, 7.623], [0.885, 2.71, 13.411], [6.96, 9.418, 6.051], [0.814, 6.94, 12.254], [9.264, 4.535, 10.609], [2.639, 0.546, 9.69], [1.35, 4.02, 5.684], [3.995, 9.553, 13.445], [0.034, 3.964, 6.668], [1.301, 1.442, 9.781], [3.05, 0.124, 11.193], [3.249, 5.728, 5.914], [6.077, 6.374, 8.522], [7.47, 6.648, 5.695], [9.75, 5.896, 9.851], [10.236, 1.616, 10.064], [3.808, 7.034, 6.678], [6.048, 4.531, 10.591], [7.668, 4.317, 10.661], [5.039, 7.69, 5.85], [8.606, -0.056, 12.025], [3.802, 9.915, 16.154], [8.833, 6.692, 14.958], [6.472, 2.079, 10.551], [4.171, 4.793, 12.996], [6.71, 7.757, 7.955], [0.316, 5.029, 7.86], [6.898, 0.773, 9.906], [2.846, 9.435, 12.298], [4.504, 6.445, 8.052], [2.979, 3.756, 7.755], [4.455, 7.555, 17.589], [1.392, 9.411, 13.038], [6.285, 3.1, 13.784], [4.164, 3.02, 8.58], [4.07, 0.107, 14.692], [9.784, 0.897, 11.43], [4.05, 3.232, 5.432], [1.849, 6.214, 9.867], [5.555, 2.891, 6.016], [2.323, 2.634, 14.211], [9.461, 0.794, 8.862], [3.743, 1.508, 8.988], [9.966, 0.881, 7.333], [7.591, 10.114, 10.766], [0.534, 10.145, 7.02], [2.902, 4.169, 6.164], [2.411, 9.718, 8.76], [6.056, 6.102, 10.078], [6.595, 4.036, 5.504], [3.082, 5.593, 12.136], [0.008, 2.388, 7.056], [5.534, 0.765, 14.822], [8.848, 3.553, 14.179], [10.693, 0.307, 21.008], [3.012, 8.079, 11.417], [0.559, 6.25, 8.871], [9.084, 4.483, 6.103], [10.303, 3.926, 13.538], [1.488, 8.949, 7.674], [4.741, 3.905, 9.813], [8.576, 0.774, 6.523], [6.12, 1.372, 5.841], [6.996, 5.216, 7.804], [7.029, 0.372, 6.777], [2.175, 6.693, 11.401], [2.605, 8.134, 6.788], [6.599, 0.377, 8.402], [6.583, 7.89, 6.331], [1.586, 1.705, 21.886], [3.204, 8.605, 23.627], [6.508, 5.076, 27.335], [1.589, -0.172, 25.529], [4.339, 3.367, 23.115], [2.7, 8.575, 25.811], [0.945, 5.493, 19.974], [9.365, 3.326, 25.331], [3.85, 4.991, 19.92], [1.563, 5.146, 21.95], [6.96, 4.739, 15.676], [9.452, 3.325, 23.183], [4.065, 1.578, 27.3], [1.709, 8.553, 21.782], [0.113, -0.176, 26.916], [4.119, -0.172, 25.335], [9.314, 1.577, 27.291], [2.702, 1.577, 25.82], [7.95, 5.075, 25.807], [9.312, 5.08, 27.287], [6.509, 8.571, 27.336], [2.89, 1.632, 23.615], [1.256, 1.576, 27.343], [5.364, -0.178, 26.92], [4.116, 3.325, 25.336], [1.705, 2.014, 19.774], [8.956, 4.93, 19.746], [6.835, 3.323, 25.528], [4.236, 6.696, 23.23], [5.363, 6.822, 26.914], [6.715, 2.255, 17.088], [5.363, 3.324, 26.921], [7.951, 1.574, 25.813], [8.208, 5.039, 23.675], [5.411, 5.08, 22.807], [1.586, 3.326, 25.53], [4.634, 4.418, 17.265], [8.017, 3.182, 21.661], [9.363, 6.824, 25.324], [6.836, -0.176, 25.526], [0.218, 4.979, 23.448], [4.305, 1.664, 18.619], [6.778, 1.426, 21.933], [0.111, 3.325, 26.919], [9.87, 6.811, 19.902], [2.7, 5.077, 25.814], [1.255, 5.078, 27.337], [9.367, -0.171, 25.328], [6.092, 6.466, 20.427], [4.114, 6.823, 25.33], [6.508, 1.572, 27.34], [4.114, -0.022, 23.212], [8.133, 1.583, 23.651], [8.109, -0.223, 21.747], [9.47, -0.158, 23.217], [0.253, 3.406, 21.461], [3.476, 3.401, 13.37], [6.285, 7.311, 15.447], [2.697, -0.095, 21.719], [0.111, 6.825, 26.911], [8.358, 8.508, 23.661], [1.582, 6.826, 25.519], [4.066, 8.573, 27.286], [7.95, 8.574, 25.806], [0.253, 3.632, 19.287], [6.29, 4.051, 19.267], [6.834, 6.825, 25.518], [1.257, 8.572, 27.336], [9.374, 6.694, 23.295], [9.315, 8.576, 27.281], [4.064, 5.078, 27.291], [5.421, 1.661, 23.494], [0.473, 5.074, 14.469], [2.85, 5.976, 16.08], [4.015, 3.346, 19.292], [5.567, -0.235, 21.878], [2.092, 3.326, 15.644], [8.305, 6.653, 21.561], [9.115, -0.475, 18.255], [5.364, 2.915, 21.302], [7.282, 1.982, 14.798], [7.858, 1.048, 18.036], [0.15, 1.6, 23.314], [6.494, 9.765, 17.384], [5.541, 4.65, 12.12], [7.905, 0.703, 13.228], [2.875, 9.725, 18.888], [4.842, 5.546, 14.276], [2.817, 3.401, 21.715], [0.723, 8.508, 19.981], [5.399, 8.944, 19.73], [9.211, 9.039, 15.644], [4.58, 9.694, 18.066], [9.875, 7.126, 17.87], [7.218, 6.687, 17.71], [7.279, 5.485, 14.0], [6.996, 4.834, 20.874], [5.141, 6.059, 16.507], [0.46, 9.05, 23.197], [10.448, 8.054, 13.82], [8.145, 8.341, 19.782], [9.674, 1.959, 18.854], [9.896, 4.549, 12.101], [2.846, 1.131, 14.396], [6.89, 8.485, 21.209], [8.263, 7.895, 16.778], [2.954, 5.062, 23.682], [2.871, 6.839, 21.759], [9.182, 9.004, 12.556], [6.944, 1.108, 19.798], [1.002, 0.329, 17.342], [8.548, 1.062, 15.929], [0.316, 6.905, 21.892], [0.653, 0.12, 19.072], [1.269, 5.066, 16.487], [7.63, 6.463, 12.569], [5.793, 7.896, 22.746], [10.224, 4.288, 17.259], [1.042, 7.623, 15.185], [2.028, 4.02, 18.217]]}, "run_times": ["melt and quench of 2 cells with the learned potential PET-MAD, 64 runs (192 atoms): 3,184 to 7,906 s each on 4 vCPUs (AMD EPYC, Intel Xeon).", "r²SCAN relaxation, 128 runs (192 atoms): 1,016 to 10,690 s each on 16 vCPUs (AMD EPYC, Intel Xeon).", "HSE06 single point, 4 runs (192 atoms): 844 to 1,442 s each on 16 vCPUs (AMD EPYC)."]}